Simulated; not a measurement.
{"formula": "LaCeAsO2", "space_group": "I4mm", "property": "orbital make-up of the electronic states", "method": {"name": "r²SCAN, with Löwdin's projections of the states", "program": "our DFT code", "known_error": "In our tests on 61 crystals, our DFT code and VASP agreed within 0.05 eV on a centre and 1 point on a share nine times in ten, but another choice of orbitals often changes a share by 10 to 60% of itself, and typically moves a centre by 0.1 eV, or by 0.3 for an early metal's d and 0.7 for a metal's p."}, "notes": ["Our DFT code projects the states on free atoms' orbitals, made orthogonal by Löwdin's method, and our own script averages over energy, so counts and shares are approximate.", "A shell's centre is the mean energy of the middle 80% of its filled states, over all its element's atoms, and its marks are the means around their 10% and 90% points. Its count includes its share of the bonds, so a formally empty shell has one too.", "What a shell has below the lowest energy that is counted, as in the 2s bands of N, O and F, is left out, so its count can be short.", "Energies are from the valence-band top, and states are counted down to −12 eV, or −17 for As 4s. A shell may have gaps between its marks, so its centre is a mean and needn't be a level. Weight in a distant band can pull a mark far out, and the centre too.", "The shares of the highest filled and the lowest empty state are means over any states that are degenerate with them. Those within 0.3 eV can differ, since a flatter band nearby can outweigh that state.", "The rest of the states lies in shells that aren't named, such as most elements' outer s, or in no orbital, as between the atoms. Most metals' empty p shells aren't projected on, so their neighbours' counts and shares take in part of that weight.", "The d shells of La and Ce are wide enough to take in part of the neighbours' states, so their weight in the filled states can be too high.", "The f shell of La is empty in the free atom, so its count is mixed in from other states, and its weight in the filled states depends much on the projection.", "These states are calculated without spin–orbit coupling, which would split Ce 4f."], "caution": "The crystal's structure or ground state is in some doubt; see the notes after the results.", "values": {"filled_shells": {"La 5d": {"electrons_per_atom": 1.4, "centre_eV": -3.77, "lower_mark_eV": -6.7, "upper_mark_eV": -1.0}, "La 4f": {"electrons_per_atom": 0.2, "centre_eV": -2.99, "lower_mark_eV": -4.9, "upper_mark_eV": -0.7}, "Ce 5d": {"electrons_per_atom": 1.6, "centre_eV": -4.03, "lower_mark_eV": -6.8, "upper_mark_eV": -1.0}, "Ce 4f": {"electrons_per_atom": 1.0, "centre_eV": -1.76, "lower_mark_eV": -4.6, "upper_mark_eV": -0.2}, "As 4s": {"electrons_per_atom": 1.6, "centre_eV": -9.6, "lower_mark_eV": -9.9, "upper_mark_eV": -8.9}, "As 4p": {"electrons_per_atom": 3.8, "centre_eV": -1.37, "lower_mark_eV": -2.5, "upper_mark_eV": -0.5}, "O 2p": {"electrons_per_atom": 4.6, "centre_eV": -4.35, "lower_mark_eV": -5.1, "upper_mark_eV": -3.2}}, "shares_within_0.3_eV_of_the_valence_band_top_percent": {"As 4p": 48, "Ce 4f": 35, "Ce 5d": 6, "La 5d": 5, "O 2p": 2, "La 4f": 2, "the rest": 2}, "shares_within_0.3_eV_of_the_conduction_band_bottom_percent": {"Ce 4f": 95, "Ce 5d": 1, "As 4p": 1, "O 2p": 1, "La 5d": 1}, "shares_of_the_highest_filled_state_percent": {"As 4p": 45, "Ce 4f": 38, "Ce 5d": 6, "O 2p": 4, "La 5d": 4, "La 4f": 2, "the rest": 1}, "shares_of_the_lowest_empty_state_percent": {"Ce 4f": 97, "La 5d": 2}}, "structure": {"cell": {"a": 3.912, "c": 12.587}, "sites": [["La", "2a", 0, 0, 0], ["Ce", "2a", 0, 0, 0.2974], ["As", "2a", 0, 0, 0.6544], ["O", "4b", 0, 0.5, 0.3907]], "relaxed_in": "r²SCAN", "starting_structure": "a calculated one from the Alexandria database"}, "ground_state": {"method": "r²SCAN", "program": "our DFT code", "energy_above_hull_meV_per_atom": 25, "magnetic_order": "none"}, "notes_on_the_results": {"notes": ["The remaining notes are on the crystal's structure and ground state.", "One compound that might be among its lowest competing phases, Ce₁₆O₂₇ (from the Materials Project, space group P1, with 86 atoms in its primitive cell), went uncalculated, so the energy above the hull may be too low.", "In r²SCAN, a gap as narrow as this crystal's is often half the real one, or less."]}, "run_times": {"this_property": ["Our DFT code, r²SCAN single point with density of states (5 atoms, 8×8×8 k-mesh, 15×15×15 k-mesh for the density of states): 63 s on 4 vCPUs (Intel Xeon)."]}}